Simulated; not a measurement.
{"formula": "C12H6N4O2S2", "space_group": "P2_1/c", "property": "Bader charges", "method": {"name": "r²SCAN+rVV10, with Bader's analysis of the density", "program": "our DFT code", "known_error": "In our tests on over 100 crystals, our DFT code's and VASP's mean charges of an element differed by 0.01 e in the median, and by about 0.3 e at most, in perchlorates, where our DFT code's match a calculation with all the electrons."}, "notes": ["Sites are numbered by element in the order of the structure's list, and are given only where an element's atoms differ by 0.05 e or more.", "A Bader charge is not an oxidation state: in a salt it's usually smaller, and in an alloy it also counts how the atoms share the space.", "Our own script averages the atoms' charges, and gives any maximum of the density on a bond between two like atoms of a non-metal or metalloid to those atoms.", "The remaining notes are on the crystal's structure and ground state.", "In a crystal of molecules, the gap in r²SCAN+rVV10 was typically 35 to 45% narrower than by G₀W₀ in our tests."], "values": {"mean_charges_e": {"C": 0.32, "H": 0.11, "O": -1.13, "N": -0.74, "S": 0.33}, "charges_of_unlike_sites_e": {"C1": 1.22, "C2": 0.02, "C3": 0.03, "C4": 1.13, "C5": -0.18, "C6": -0.28, "H1": 0.1, "H2": 0.09, "H3": 0.14}, "mean_basin_volumes_Å3": {"C": 9.6, "H": 5.8, "O": 14.4, "N": 15.4, "S": 24.1}}, "structure": {"cell": {"a": 3.764, "b": 15.518, "c": 9.959, "beta": 96.91}, "sites": [["C", "4e", 0.0894, 0.0351, 0.036], ["C", "4e", 0.0932, 0.1967, 0.4562], ["C", "4e", 0.1505, 0.1079, 0.4757], ["C", "4e", 0.2406, 0.1643, 0.0805], ["C", "4e", 0.245, 0.2447, 0.5651], ["C", "4e", 0.3417, 0.0892, 0.5984], ["H", "4e", 0.0523, 0.7248, 0.1333], ["H", "4e", 0.057, 0.0598, 0.4014], ["H", "4e", 0.4264, 0.0277, 0.6414], ["O", "4e", 0.0298, 0.1161, 0.9879], ["N", "4e", 0.3143, 0.0324, 0.1456], ["N", "4e", 0.4155, 0.1164, 0.1745], ["S", "4e", 0.453, 0.1795, 0.6913]], "relaxed_in": "r²SCAN+rVV10", "starting_structure": "a measured one from the Crystallography Open Database"}, "ground_state": {"method": "r²SCAN+rVV10", "program": "our DFT code", "energy_above_hull_meV_per_atom": 347, "magnetic_order": "none"}, "run_times": {"this_property": ["Our DFT code, r²SCAN+rVV10 single point with Bader charges (52 atoms, 72 k-points): 33 s on 16 vCPUs (AMD EPYC)."]}}